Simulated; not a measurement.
{"formula": "CrNi14Ge", "space_group": "P4/mmm", "property": "electric field gradients and quadrupole couplings", "method": {"name": "r²SCAN", "program": "our DFT code", "known_error": "In our tests on 74 crystals, none a known magnet or with a U, 83 quadrupole couplings lay typically 10% from the measured ones, but small ones can be far off, and in four salts with nearly degenerate d orbitals Fe's Mössbauer splittings were mostly 1.6 to 3 times too large."}, "notes": ["The gradients are for atoms at rest. Vzz is the tensor's principal value of largest size. A coupling is the size of eQVzz/h, for the isotope's tabulated quadrupole moment Q (Stone, IAEA, INDC(NDS)-0833, 2021). A site's number counts its element's sites in the structure's order.", "The gradients are those of the magnetic state, whose order, uneven filling of the orbitals or slight distortion can give a site a gradient or an asymmetry that the structure's symmetry forbids. Where it makes a site's atoms differ, the largest is given. An NQR line leaves out the hyperfine field of that order, which would split it.", "The remaining notes are on the crystal's structure and ground state.", "r²SCAN puts the magnetic metals Cr, Fe and Co too low in energy beside many of their compounds, so one that has been made can seem unstable, most of all where that element is among its competing phases.", "r²SCAN can give a metal moments that are too large, or that the real one lacks, and can choose the wrong order."], "caution": "Some of these results are doubtful; see the notes after them.", "values": {"sites": {"Cr": {"Vzz_1e21_V_per_m2": -0.38, "asymmetry": 0.0, "Vzz_axis": "along c", "isotope": "53Cr", "quadrupole_coupling_size_MHz": 1.4, "highest_NQR_line_MHz": 0.698}, "Ni1": {"Vzz_1e21_V_per_m2": 2.88, "asymmetry": 0.0, "isotope": "61Ni", "quadrupole_coupling_size_MHz": 11.3, "highest_NQR_line_MHz": 5.64}, "Ni2": {"Vzz_1e21_V_per_m2": -0.37, "asymmetry": 0.0, "isotope": "61Ni", "quadrupole_coupling_size_MHz": 1.45, "highest_NQR_line_MHz": 0.723}, "Ni3": {"Vzz_1e21_V_per_m2": -1.54, "asymmetry": 0.6, "isotope": "61Ni", "quadrupole_coupling_size_MHz": 6.04, "highest_NQR_line_MHz": 3.2}, "Ni4": {"Vzz_1e21_V_per_m2": -2.72, "asymmetry": 0.59, "isotope": "61Ni", "quadrupole_coupling_size_MHz": 10.7, "highest_NQR_line_MHz": 5.63}, "Ni5": {"Vzz_1e21_V_per_m2": 1.91, "asymmetry": 0.01, "isotope": "61Ni", "quadrupole_coupling_size_MHz": 7.46, "highest_NQR_line_MHz": 3.73}, "Ge": {"Vzz_1e21_V_per_m2": 0.22, "asymmetry": 0.0, "isotope": "73Ge", "quadrupole_coupling_size_MHz": 1.02, "highest_NQR_line_MHz": 0.171}}}, "structure": {"cell": {"a": 4.964, "c": 7.023}, "sites": [["Cr", "1a", 0, 0, 0], ["Ni", "1b", 0, 0, 0.5], ["Ni", "1d", 0.5, 0.5, 0.5], ["Ni", "2e", 0, 0.5, 0.5], ["Ni", "2f", 0, 0.5, 0], ["Ni", "8r", 0.2498, 0.2498, 0.2547], ["Ge", "1c", 0.5, 0.5, 0]], "relaxed_in": "r²SCAN", "starting_structure": "a calculated one from the Alexandria database"}, "ground_state": {"method": "r²SCAN", "program": "our DFT code", "energy_above_hull_meV_per_atom": 31, "magnetic_order": "ferrimagnetic"}, "notes_on_the_results": {"notes": ["By Löwdin's projections, Cr's d orbitals hold 5.07 electrons, and dxy + dx²−y² − (dxz + dyz)/2 − dz² is −0.02, with z along the axis of Vzz. These counts move charge from anions to cations, so they compare only between sites with like neighbours, and to about 0.03 electron. A positive imbalance makes Vzz more positive, but uneven p orbitals, which aren't counted, often outweigh it.", "The gradient at Ni1, Ni2, Ni3, Ni4 and Ni5 is less sure than the known error says. In our repeats of gradients over 0.3 × 10²¹ V/m² that passed our other checks, our DFT code's and VASP's sizes differed by over a quarter at 17 of 48 sites of Ni and 12 of 44 of Ir, against 4% of all others.", "At Ni1, Ni2, Ni3, Ni4, Ni5 and Ge, a coarser mesh of k-points may change the gradient by up to a quarter, or by 0.04 × 10²¹ V/m² where it is small."]}, "run_times": {"this_property": ["Our DFT code, r²SCAN single point with electric field gradients, 2 runs (16 atoms, spin-polarised): 62 s (1,134 k-points) and 98 s (490 k-points) on 16 vCPUs.", "Our DFT code, r²SCAN single point (16 atoms, 1,210 k-points, spin-polarised): 3.7 min on 16 vCPUs (Intel Xeon).", "Together these used 1.7 vCPU-hours."]}}